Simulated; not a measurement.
{"material": "Co(0001) on TaC(001) (rock salt structure)", "family": "metal films on ceramics with which they would react", "design": {"metal": "Co(0001)", "substrate": "TaC(001)"}, "interface": "Co(0001) on TaC(001) (rock salt structure)", "metal_structure": "hcp", "model": "A clean film on a clean face, at 0 K. It is strained to a common cell with at least six of its atoms to a layer, and never to a smaller one or a multiple of that, even where the two lattices match, so it usually meets the face at many different sites. The work of adhesion is the work to part them, or twice the metal's surface energy if that is less. The contact angle follows from it by the Young–Dupré equation.", "method": "r²SCAN+rVV10 with PAW at 450 eV, in the DFT code. The learned potential PET-MAD searched for the face's reconstruction and the film's placing, and DFT relaxed the lowest that it found, with the ceramic's lower half held and the film's outer layers rigid. There is no dipole correction. Each material's crystal and surface energy, and an insulator's band edges, were calculated once beforehand, and aren't among this design's timed runs.", "check_against_measurements": {"summary": "This method failed its check. On 45 pairs that would react, changes in the work of adhesion were 1.3 J/m² from those of liquid drops, mostly read at second hand, where 0.45 was allowed and predicting none gives 0.94. Under half of the large changes had the right sign. The drops' works were divided by 0.78, for temperature. A real drop lies on the products of its reaction, while this film lies on the unreacted crystal. The angle was not scored, and the height and any barrier are unchecked.", "properties": {}}, "warnings": ["The pair was screened for reactions by a potential with no spin, which can miss this metal's."], "work_of_adhesion_J_per_m2": 3.17, "work_to_part_J_per_m2": 3.17, "work_to_part_before_sides_relax_J_per_m2": 3.94, "work_to_part_by_PET_MAD_J_per_m2": 3.43, "given_back_as_sides_relax_J_per_m2": {"film": 0.39, "ceramic": 0.38}, "contact_angle_degrees": 76, "metal_surface_energy_J_per_m2": 2.55, "ceramic_surface_energy_mean_of_both_faces_J_per_m2": 2.14, "first_layer_above_highest_ceramic_atom_angstrom": 2.01, "first_layer_to_nearest_ceramic_atom": {"Co–C": {"least_angstrom": 1.91, "mean_angstrom": 2.42, "film_atoms": 15, "film_atoms_near_the_least": 6, "near_means_within_angstrom": 0.35}, "Co–Ta": {"least_angstrom": 2.52, "mean_angstrom": 2.64, "film_atoms": 15, "film_atoms_near_the_least": 15, "near_means_within_angstrom": 0.35}}, "in_the_top_angstrom_of_a_cell_of_the_bare_face": "1 C and 1 Ta", "area_angstrom2": 79.4, "film_principal_strains": [0.0224, -0.0162], "angle_as_laid_between_film_shortest_in_plane_bond_and_face_shortest_repeat_degrees": 0.0, "k_mesh": [3, 3, 1], "structure_relaxed_by_PET_MAD": {"cell_angstrom": [[6.299, 6.299, 0.0], [-6.299, 6.299, 0.0], [0.0, 0.0, 25.71]], "elements": ["C", "C", "C", "C", "C", "C", "C", "C", "Ta", "Ta", "Ta", "Ta", "Ta", "Ta", "Ta", "Ta", "C", "C", "C", "C", "C", "C", "C", "C", "Ta", "Ta", "Ta", "Ta", "Ta", "Ta", "Ta", "Ta", "C", "C", "C", "C", "C", "C", "C", "C", "Ta", "Ta", "Ta", "Ta", "Ta", "Ta", "Ta", "Ta", "C", "C", "C", "C", "C", "C", "C", "C", "Ta", "Ta", "Ta", "Ta", "Ta", "Ta", "Ta", "Ta", "Co", "Co", "Co", "Co", "Co", "Co", "Co", "Co", "Co", "Co", "Co", "Co", "Co", "Co", "Co", "Co", "Co", "Co", "Co", "Co", "Co", "Co", "Co", "Co", "Co", "Co", "Co", "Co", "Co", "Co", "Co", "Co", "Co", "Co", "Co", "Co", "Co", "Co", "Co", "Co", "Co", "Co", "Co", "Co", "Co", "Co", "Co", "Co", "Co", "Co", "Co", "Co", "Co", "Co", "Co", "Co", "Co", "Co", "Co", "Co"], "positions_angstrom": [[-1.576, 4.724, 5.5], [-1.576, 7.873, 5.5], [1.574, 1.574, 5.5], [1.574, 4.724, 5.5], [1.574, 7.873, 5.5], [1.574, 11.023, 5.5], [4.723, 4.724, 5.5], [4.723, 7.873, 5.5], [3.149, 9.448, 5.703], [-3.15, 6.298, 5.703], [6.298, 6.298, 5.703], [-0.001, 3.149, 5.703], [-0.001, 6.298, 5.703], [-0.001, 9.448, 5.703], [3.149, 3.149, 5.703], [3.149, 6.298, 5.703], [-3.15, 3.15, 7.799], [-3.15, 6.299, 7.799], [0.0, 0.0, 7.799], [0.0, 3.15, 7.799], [-0.0, 6.299, 7.799], [0.0, 9.449, 7.799], [3.15, 3.15, 7.799], [3.15, 6.299, 7.799], [-1.575, 4.724, 7.799], [-1.575, 7.874, 7.799], [1.575, 1.575, 7.799], [1.575, 4.724, 7.799], [1.575, 7.874, 7.799], [-4.724, 4.724, 7.799], [4.724, 4.724, 7.799], [-1.575, 1.575, 7.799], [-1.565, 4.721, 10.034], [-1.574, 7.866, 10.011], [1.577, 1.565, 10.0], [1.58, 4.725, 10.015], [1.57, 7.876, 10.031], [-4.73, 4.72, 10.03], [4.722, 4.723, 10.021], [-1.565, 1.577, 10.034], [-3.146, 3.152, 9.986], [-3.144, 6.294, 10.024], [-0.004, -0.008, 10.03], [0.01, 3.15, 10.019], [0.003, 6.297, 10.031], [-0.009, 9.448, 10.022], [3.153, 3.142, 10.031], [3.154, 6.299, 10.001], [3.152, 9.451, 12.167], [-3.147, 6.295, 12.305], [6.286, 6.293, 12.48], [0.006, 3.149, 12.38], [0.021, 6.289, 12.485], [0.002, 9.452, 12.397], [3.151, 3.12, 12.473], [3.152, 6.312, 12.211], [-1.584, 4.74, 12.203], [-1.547, 7.879, 12.158], [1.553, 1.578, 12.136], [1.584, 4.7, 12.164], [1.604, 7.879, 12.2], [1.592, 11.038, 12.196], [4.724, 4.696, 12.177], [4.703, 7.876, 12.205], [-3.162, 10.518, 14.212], [-3.156, 13.039, 14.122], [-5.287, 14.349, 14.54], [-7.253, 15.647, 14.218], [-1.072, 14.363, 14.562], [-3.157, 15.622, 14.093], [-5.278, 16.847, 14.502], [-0.997, 11.916, 14.368], [0.938, 15.63, 14.202], [-1.057, 16.826, 14.52], [-3.159, 18.193, 14.176], [0.995, 13.054, 14.281], [1.0, 18.166, 14.37], [-0.991, 19.3, 14.282], [-3.172, 20.694, 14.181], [-1.73, 10.568, 16.247], [-1.76, 13.055, 16.308], [-3.786, 14.348, 16.251], [-5.965, 15.609, 16.351], [0.433, 14.348, 16.303], [-1.766, 15.614, 16.335], [-3.796, 16.875, 16.248], [-5.922, 18.136, 16.333], [2.479, 15.602, 16.235], [0.416, 16.869, 16.312], [-1.75, 18.15, 16.284], [-3.818, 19.409, 16.218], [-3.82, 11.822, 16.226], [-5.952, 13.078, 16.343], [-1.726, 20.65, 16.238], [-3.145, 10.568, 18.207], [-3.145, 13.088, 18.207], [-5.245, 14.348, 18.207], [-7.345, 15.608, 18.207], [-1.046, 14.348, 18.207], [-3.145, 15.608, 18.207], [-5.245, 16.868, 18.207], [-1.046, 11.828, 18.207], [1.054, 15.608, 18.207], [-1.046, 16.868, 18.207], [-3.145, 18.128, 18.207], [1.054, 13.088, 18.207], [1.054, 18.128, 18.207], [-1.046, 19.388, 18.207], [-3.145, 20.647, 18.207], [-1.745, 10.568, 20.21], [-1.745, 13.088, 20.21], [-3.845, 14.348, 20.21], [-5.945, 15.608, 20.21], [0.354, 14.348, 20.21], [-1.745, 15.608, 20.21], [-3.845, 16.868, 20.21], [-5.945, 18.128, 20.21], [2.454, 15.608, 20.21], [0.354, 16.868, 20.21], [-1.745, 18.128, 20.21], [-3.845, 19.387, 20.21], [-3.845, 11.828, 20.21], [-5.945, 13.088, 20.21], [-1.745, 20.647, 20.21]]}, "structure_relaxed_by_DFT": {"cell_angstrom": [[6.299, 6.299, 0.0], [-6.299, 6.299, 0.0], [0.0, 0.0, 25.71]], "elements": ["C", "C", "C", "C", "C", "C", "C", "C", "Ta", "Ta", "Ta", "Ta", "Ta", "Ta", "Ta", "Ta", "C", "C", "C", "C", "C", "C", "C", "C", "Ta", "Ta", "Ta", "Ta", "Ta", "Ta", "Ta", "Ta", "C", "C", "C", "C", "C", "C", "C", "C", "Ta", "Ta", "Ta", "Ta", "Ta", "Ta", "Ta", "Ta", "C", "C", "C", "C", "C", "C", "C", "C", "Ta", "Ta", "Ta", "Ta", "Ta", "Ta", "Ta", "Ta", "Co", "Co", "Co", "Co", "Co", "Co", "Co", "Co", "Co", "Co", "Co", "Co", "Co", "Co", "Co", "Co", "Co", "Co", "Co", "Co", "Co", "Co", "Co", "Co", "Co", "Co", "Co", "Co", "Co", "Co", "Co", "Co", "Co", "Co", "Co", "Co", "Co", "Co", "Co", "Co", "Co", "Co", "Co", "Co", "Co", "Co", "Co", "Co", "Co", "Co", "Co", "Co", "Co", "Co", "Co", "Co", "Co", "Co", "Co", "Co"], "positions_angstrom": [[-1.576, 4.724, 5.5], [-1.576, 7.873, 5.5], [1.574, 1.574, 5.5], [1.574, 4.724, 5.5], [1.574, 7.873, 5.5], [1.574, 11.023, 5.5], [4.723, 4.724, 5.5], [4.723, 7.873, 5.5], [3.149, 9.448, 5.703], [-3.15, 6.298, 5.703], [6.298, 6.298, 5.703], [-0.001, 3.149, 5.703], [-0.001, 6.298, 5.703], [-0.001, 9.448, 5.703], [3.149, 3.149, 5.703], [3.149, 6.298, 5.703], [-3.15, 3.15, 7.799], [-3.15, 6.299, 7.799], [0.0, 0.0, 7.799], [0.0, 3.15, 7.799], [0.0, 6.299, 7.799], [0.0, 9.449, 7.799], [3.15, 3.15, 7.799], [3.15, 6.299, 7.799], [-1.575, 4.724, 7.799], [-1.575, 7.874, 7.799], [1.575, 1.575, 7.799], [1.575, 4.724, 7.799], [1.575, 7.874, 7.799], [-4.724, 4.724, 7.799], [4.724, 4.724, 7.799], [-1.575, 1.575, 7.799], [-1.564, 4.718, 10.045], [-1.577, 7.867, 10.021], [1.576, 1.569, 10.02], [1.576, 4.727, 10.026], [1.566, 7.878, 10.039], [-4.733, 4.717, 10.04], [4.724, 4.728, 10.026], [-1.564, 1.577, 10.046], [-3.145, 3.148, 10.021], [-3.146, 6.273, 9.99], [-0.003, -0.004, 9.968], [-0.0, 3.15, 9.972], [0.0, 6.297, 9.97], [-0.008, 9.448, 9.982], [3.152, 3.152, 9.972], [3.154, 6.317, 9.997], [3.15, 9.44, 12.158], [-3.147, 6.25, 12.214], [6.305, 6.294, 12.343], [0.046, 3.144, 12.254], [-0.002, 6.295, 12.354], [-0.04, 9.444, 12.303], [3.149, 3.144, 12.421], [3.152, 6.338, 12.195], [-1.556, 4.729, 12.247], [-1.59, 7.869, 12.173], [1.586, 1.566, 12.172], [1.586, 4.719, 12.187], [1.569, 7.86, 12.227], [1.569, 11.033, 12.227], [4.71, 4.72, 12.185], [4.75, 7.863, 12.252], [-3.167, 10.553, 14.375], [-3.168, 13.048, 14.137], [-5.224, 14.457, 14.681], [-7.21, 15.702, 14.297], [-1.204, 14.455, 14.732], [-3.18, 15.707, 14.063], [-5.234, 16.925, 14.667], [-1.003, 11.947, 14.5], [0.829, 15.699, 14.298], [-1.184, 16.929, 14.717], [-3.168, 18.356, 14.178], [0.935, 13.168, 14.469], [0.954, 18.226, 14.504], [-0.982, 19.441, 14.452], [-3.164, 20.83, 14.382], [-1.675, 10.614, 16.364], [-1.719, 13.092, 16.483], [-3.699, 14.415, 16.372], [-5.888, 15.694, 16.557], [0.43, 14.44, 16.437], [-1.703, 15.698, 16.588], [-3.705, 16.972, 16.365], [-5.863, 18.233, 16.509], [2.488, 15.69, 16.38], [0.433, 16.938, 16.449], [-1.716, 18.294, 16.46], [-3.784, 19.49, 16.346], [-3.776, 11.894, 16.346], [-5.87, 13.152, 16.518], [-1.671, 20.761, 16.349], [-3.158, 10.647, 18.483], [-3.158, 13.167, 18.483], [-5.258, 14.426, 18.483], [-7.357, 15.686, 18.483], [-1.058, 14.426, 18.483], [-3.158, 15.686, 18.483], [-5.258, 16.946, 18.483], [-1.058, 11.907, 18.483], [1.042, 15.686, 18.483], [-1.058, 16.946, 18.483], [-3.158, 18.206, 18.483], [1.042, 13.167, 18.483], [1.042, 18.206, 18.483], [-1.058, 19.466, 18.483], [-3.158, 20.726, 18.483], [-1.758, 10.647, 20.487], [-1.758, 13.167, 20.487], [-3.858, 14.426, 20.487], [-5.957, 15.686, 20.487], [0.342, 14.426, 20.487], [-1.758, 15.686, 20.487], [-3.858, 16.946, 20.487], [-5.957, 18.206, 20.487], [2.442, 15.686, 20.487], [0.342, 16.946, 20.487], [-1.758, 18.206, 20.487], [-3.858, 19.466, 20.487], [-3.858, 11.907, 20.487], [-5.957, 13.167, 20.487], [-1.758, 20.726, 20.487]]}, "notes_on_the_results": {"warnings": ["By PET-MAD's energies of known phases, these two would react, by 0.09 eV an atom. This is their contact before any new phase has grown."]}, "run_times": ["search of a film's placings with PET-MAD (124 atoms): 54 s on 16 vCPUs (Intel Xeon).", "r²SCAN+rVV10 relaxation of a slab (124 atoms): 1,072 s on 60 vCPUs (AMD EPYC).", "r²SCAN+rVV10 relaxation of a slab, 4 runs (60 to 64 atoms): 65 to 1,588 s each on 16 vCPUs (AMD EPYC, Intel Xeon)."]}